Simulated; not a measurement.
{"formula": "ErPtSb", "space_group": "F-43m", "property": "phonon spectrum", "method": {"name": "harmonic phonons by finite displacements in r²SCAN", "program": "Our DFT code for the forces and phonopy 4.13 for the interpolation, with our own scripts for the force constants and sums", "known_error": "In our tests of r²SCAN on insulators without moments, the highest optical frequency at Γ, without any longitudinal shift, was typically 1.3% from the measured one (91 crystals) and the entropy at 298 K 1.2% (62), with nine in ten within about 6 and 4%, but one soft polar mode was 30% too low."}, "notes": ["The force constants are from frozen waves at 8 distinct wavevectors, on a superlattice that is at least 18 Å across.", "The LO–TO splitting is from Born charges and ε∞ found by perturbation theory in our DFT code with r²SCAN.", "The optical frequencies at Γ are without the shift of the longitudinal modes.", "The sums over the modes are given whether or not the crystal survives to each temperature, and leave out anharmonicity and thermal expansion.", "The sums also lack the part of the 4f electrons that are held in the core.", "An instability between the calculated wavevectors could be missed, as could a weak one to a uniform strain.", "The Debye temperature is that of a Debye spectrum with the same mean frequency, and can lie far from the usual one, which rests on the sound waves.", "The dispersion's lines are in the reciprocal axes of the conventional cell, and run from Γ up to the wave that doubles the primitive cell. A point with * is interpolated, which is least sure for the lowest branches, and can make a real mode imaginary. At ζ = 0 the longitudinal modes have their shift for that direction.", "Our tests of these vibrations against measurement had no crystal with a partly filled 4f shell in the core.", "The values leave out spin–orbit coupling.", "The remaining notes are on the crystal's structure and ground state.", "Er is calculated as trivalent, with its 4f electrons held in the core, so their moment and levels are left out. Its PAW file is pslibrary's, regenerated with an added f projector that was set by agreement with VASP.", "The ground state's band edges weren't searched for again with spin–orbit coupling, so its gap with that may be too wide. The ground state's two gaps alone don't show whether spin–orbit coupling has inverted the bands.", "With spin–orbit coupling a gap in r²SCAN is usually too narrow, unless the bands are inverted, so it needn't be nearer the real one than the gap without.", "The ground state's values with spin–orbit coupling are our DFT code's without it, plus the changes that VASP finds in r²SCAN, since our DFT code can't add it with our PAW files that hold 4f electrons in the core."], "caution": "The crystal's structure or ground state is in some doubt; see the notes after the results.", "structure": {"cell": {"a": 6.53}, "sites": [["Er", "4a", 0, 0, 0], ["Pt", "4c", 0.25, 0.25, 0.25], ["Sb", "4b", 0.5, 0.5, 0.5]], "relaxed_in": "r²SCAN", "starting_structure": "a calculated one from the Materials Project"}, "values": {"has_imaginary_modes": false, "highest_frequency_cm-1": 175, "optical_frequencies_at_gamma_cm-1": [130, 130, 130, 150, 150, 150], "highest_longitudinal_frequency_at_gamma_cm-1": 152, "frequencies_at_zone_boundary_cm-1": {"L": [65, 65, 101, 130, 130, 136, 144, 144, 160], "X": [80, 80, 95, 106, 106, 106, 164, 164, 175]}, "dispersion_cm-1": {"(ζ, 0, 0)": {"ζ = 0": [0, 0, 0, 130, 130, 134, 150, 150, 152], "ζ = 1/4*": [27, 27, 49, 128, 128, 139, 146, 153, 153], "ζ = 1/2": [51, 51, 84, 122, 122, 128, 152, 158, 158], "ζ = 3/4*": [70, 70, 98, 109, 113, 113, 163, 163, 168], "ζ = 1": [80, 80, 95, 106, 106, 106, 164, 164, 175]}, "(ζ, ζ, 0)": {"ζ = 0": [0, 0, 0, 130, 130, 134, 150, 150, 152], "ζ = 1/4*": [37, 38, 67, 125, 134, 136, 145, 151, 157], "ζ = 1/2": [64, 68, 97, 109, 129, 141, 144, 148, 166], "ζ = 3/4*": [77, 81, 96, 102, 113, 122, 158, 161, 173], "ζ = 1": [80, 80, 95, 106, 106, 106, 164, 164, 175]}, "(ζ, ζ, ζ)": {"ζ = 0": [0, 0, 0, 130, 130, 134, 150, 150, 152], "ζ = 1/8*": [23, 23, 44, 130, 130, 133, 150, 150, 154], "ζ = 1/4": [44, 44, 79, 131, 131, 132, 148, 148, 158], "ζ = 3/8*": [59, 59, 97, 131, 131, 134, 145, 145, 159], "ζ = 1/2": [65, 65, 101, 130, 130, 136, 144, 144, 160]}}, "density_of_states": {"bin_width_cm-1": 10, "percent_of_modes": [0, 0, 0, 1, 2, 3, 7, 10, 2, 9, 7, 8, 10, 9, 8, 11, 11, 3]}, "mean_frequency_cm-1": 118, "mean_frequency_by_element_cm-1": {"Er": 122, "Pt": 96, "Sb": 136}, "debye_temperature_of_the_mean_frequency_K": 226, "widest_gap_cm-1": 0, "zero_point_energy_meV_per_atom": 21.9, "vibrational_free_energy_meV_per_atom": {"50 K": 21, "100 K": 15, "200 K": -10, "298 K": -47, "600 K": -205, "1000 K": -474}, "vibrational_entropy_J_per_K_mol_atoms": {"50 K": 5.4, "100 K": 16.2, "200 K": 31.3, "298 K": 40.9, "600 K": 58.0, "1000 K": 70.7}, "isochoric_heat_capacity_J_per_K_mol_atoms": {"50 K": 10.9, "100 K": 19.5, "200 K": 23.4, "298 K": 24.2, "600 K": 24.8, "1000 K": 24.9}, "isochoric_specific_heat_at_298_K_J_per_g_K": 0.15, "mean_on_site_force_constant_N_per_m": {"Er": 158, "Pt": 116, "Sb": 140}, "rms_displacement_along_one_axis_at_298_K_Å": {"Er": 0.07, "Pt": 0.078, "Sb": 0.07}, "rms_displacement_along_one_axis_at_0_K_Å": {"Er": 0.031, "Pt": 0.032, "Sb": 0.033}}, "ground_state": {"method": "r²SCAN", "program": "our DFT code", "energy_above_hull_meV_per_atom": 0, "magnetic_order_without_4f_moments": "none"}, "notes_on_the_results": {"notes": ["The zone's boundary is listed only where a wave doubles the cell. The softest mode there has 65% of its kinetic energy on Pt and 27% on Er, and moves the atoms mostly across the wavevector. Pt moves furthest.", "The spectrum has no gap wider than 6 cm⁻¹.", "The remaining notes are on the crystal's structure and ground state.", "Without spin–orbit coupling, a narrow gap in r²SCAN of a compound of Sb, Te, Hg or Tl can be too wide as well as too narrow."]}, "run_times": {"this_property": ["Our DFT code, r²SCAN single point, 3 runs (3 atoms, 1,024 k-points): 8 to 41 s each on 4 vCPUs (AMD EPYC), summing to 82 s.", "Our DFT code, r²SCAN single point, 21 runs: from 19 s (6 atoms, 512 k-points) to 44 s (12 atoms, 256 k-points) on 16 vCPUs (AMD EPYC), summing to 12 min.", "Our DFT code, r²SCAN DFPT permittivity and Born charges with their ground state (3 atoms, 8×8×8 k-mesh, 10×10×10 non-uniform k-mesh for the field's response in a reduced basis): 90 s on 4 vCPUs (AMD EPYC).", "phonopy, phonon spectrum and thermal properties from given force constants (3 atoms): 2 s on 4 vCPUs (AMD EPYC).", "phonopy, phonon density of states from given force constants (3 atoms): 2 s on 4 vCPUs (AMD EPYC).", "phonopy, phonon dispersion from given force constants (3 atoms): 1 s on 4 vCPUs (AMD EPYC).", "Together these used 3.4 vCPU-hours."]}}